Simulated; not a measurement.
{"formula": "V3Fe", "space_group": "Fm-3m", "property": "orbital make-up of the electronic states", "method": {"name": "r²SCAN, with Löwdin's projections of the states", "program": "our DFT code", "known_error": "In our tests on 61 crystals, our DFT code and VASP agreed within 0.05 eV on a centre and 1 point on a share nine times in ten, but another choice of orbitals often changes a share by 10 to 60% of itself, and typically moves a centre by 0.1 eV, or by 0.3 for an early metal's d and 0.7 for a metal's p."}, "notes": ["Our DFT code projects the states on free atoms' orbitals, made orthogonal by Löwdin's method, and our own script averages over energy, so counts and shares are approximate.", "A shell's centre is the mean energy of the middle 80% of its filled states, over all its element's atoms, and its marks are the means around their 10% and 90% points. Its count includes its share of the bonds, so a formally empty shell has one too.", "Energies are from the Fermi level, and states are counted down to −12 eV, or −17 for V 3d. A shell may have gaps between its marks, so its centre is a mean and needn't be a level. Weight in a distant band can pull a mark far out, and the centre too.", "Densities of states are of both spins, and are converged to about 5%, except beside narrow peaks and in dips. Those at the Fermi level are averaged over about 0.1 eV, so beside a steep edge they take in its tail.", "The rest of the states lies in shells that aren't named, such as most elements' outer s, or in no orbital, as between the atoms. Most metals' empty p shells aren't projected on, so their neighbours' counts and shares take in part of that weight.", "The remaining notes are on the crystal's structure and ground state.", "r²SCAN puts the magnetic metals Cr, Fe and Co too low in energy beside many of their compounds, so one that has been made can seem unstable, most of all where that element is among its competing phases.", "r²SCAN can give a metal moments that are too large, or that the real one lacks, and can choose the wrong order."], "caution": "The crystal's structure or ground state is in some doubt; see the notes after the results.", "structure": {"cell": {"a": 5.861}, "sites": [["V", "4a", 0, 0, 0], ["V", "8c", 0.25, 0.25, 0.25], ["Fe", "4b", 0.5, 0.5, 0.5]], "relaxed_in": "r²SCAN", "starting_structure": "a calculated one from the Open Quantum Materials Database"}, "values": {"filled_shells": {"V 3d": {"electrons_per_atom": 4.0, "centre_eV": -1.61, "lower_mark_eV": -3.5, "upper_mark_eV": -0.4}, "Fe 3d": {"electrons_per_atom": 6.8, "centre_eV": -2.45, "lower_mark_eV": -3.6, "upper_mark_eV": -0.9}}, "states_at_the_fermi_level_per_eV_per_atom": 0.66, "mean_states_per_eV_per_atom_in_ranges_from_the_fermi_level": {"−1.5 to 0 eV": 1.45, "−0.3 to 0 eV": 0.79, "0 to 0.3 eV": 0.53, "0 to 1.5 eV": 0.98}, "shares_at_the_fermi_level_percent": {"V 3d": 71, "Fe 3d": 14, "the rest": 15}, "states_at_the_fermi_level_per_eV_per_atom_of_its_element": {"V 3d": 0.62, "Fe 3d": 0.36}}, "ground_state": {"method": "r²SCAN", "program": "our DFT code", "energy_above_hull_meV_per_atom": 23, "magnetic_order": "ferrimagnetic"}, "notes_on_the_results": {"notes": ["Within 1.5 eV of the Fermi level the density of states, per eV and atom and averaged over about 0.1 eV, is highest (2.03) at −0.95 eV. It stays above half of that from −1.88 to −0.23 eV, which reaches beyond those 1.5 eV. Within 1.5 eV of the Fermi level it is lowest (0.47) at +0.25 eV.", "The remaining notes are on the crystal's structure and ground state.", "The crystal lies 23 meV per atom above another structure of this formula, one built by analogy with a form of Mn₃Fe, in space group P4/mmm.", "Another structure of this formula, one from the Materials Project in space group Pm-3n, lies 10 meV per atom below the crystal."]}, "run_times": {"this_property": ["Our DFT code, r²SCAN single point with density of states (4 atoms, 11×11×11 k-mesh, 19×19×19 k-mesh for the density of states, spin-polarised): 27 s on 4 vCPUs (AMD EPYC)."]}}